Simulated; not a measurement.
{"formula": "La2Pt3Si5", "space_group": "Ibam", "property": "orbital make-up of the electronic states", "method": {"name": "r²SCAN, with Löwdin's projections of the states", "program": "our DFT code", "known_error": "In our tests on 61 crystals, our DFT code and VASP agreed within 0.05 eV on a centre and 1 point on a share nine times in ten, but another choice of orbitals often changes a share by 10 to 60% of itself, and typically moves a centre by 0.1 eV, or by 0.3 for an early metal's d and 0.7 for a metal's p."}, "notes": ["Our DFT code projects the states on free atoms' orbitals, made orthogonal by Löwdin's method, and our own script averages over energy, so counts and shares are approximate.", "A shell's centre is the mean energy of the middle 80% of its filled states, over all its element's atoms, and its marks are the means around their 10% and 90% points. Its count includes its share of the bonds, so a formally empty shell has one too.", "Energies are from the Fermi level, and states are counted down to −12 eV, or −17 for La 5d and Si 3p. A shell may have gaps between its marks, so its centre is a mean and needn't be a level. Weight in a distant band can pull a mark far out, and the centre too.", "Densities of states are of both spins, and are converged to about 5%, except beside narrow peaks and in dips. Those at the Fermi level are averaged over about 0.1 eV, so beside a steep edge they take in its tail.", "The rest of the states lies in shells that aren't named, such as most elements' outer s, or in no orbital, as between the atoms. Most metals' empty p shells aren't projected on, so their neighbours' counts and shares take in part of that weight.", "The d shell of La is wide enough to take in part of the neighbours' states, so its weight in the filled states and at the Fermi level can be too high.", "The f shell of La is empty in the free atom, so its count is mixed in from other states, and its weight in the filled states and at the Fermi level depends much on the projection.", "These states are calculated without spin–orbit coupling, which would split Pt 5d."], "values": {"filled_shells": {"La 5d": {"electrons_per_atom": 2.3, "centre_eV": -3.28, "lower_mark_eV": -8.7, "upper_mark_eV": -0.7}, "La 4f": {"electrons_per_atom": 0.2, "centre_eV": -2.31, "lower_mark_eV": -6.3, "upper_mark_eV": -0.3}, "Pt 5d": {"electrons_per_atom": 8.9, "centre_eV": -4.61, "lower_mark_eV": -6.6, "upper_mark_eV": -2.4}, "Si 3p": {"electrons_per_atom": 2.7, "centre_eV": -4.17, "lower_mark_eV": -8.1, "upper_mark_eV": -1.1}}, "states_at_the_fermi_level_per_eV_per_atom": 0.27, "mean_states_per_eV_per_atom_in_ranges_from_the_fermi_level": {"−1.5 to 0 eV": 0.38, "−0.3 to 0 eV": 0.26, "0 to 0.3 eV": 0.23, "0 to 1.5 eV": 0.32}, "shares_at_the_fermi_level_percent": {"Si 3p": 37, "La 5d": 22, "Pt 5d": 20, "La 4f": 6, "the rest": 15}, "states_at_the_fermi_level_per_eV_per_atom_of_its_element": {"La 5d": 0.29, "La 4f": 0.085, "Pt 5d": 0.18, "Si 3p": 0.2}}, "structure": {"cell": {"a": 10.038, "b": 11.755, "c": 6.13}, "sites": [["La", "8j", 0.2343, 0.3715, 0], ["Pt", "4a", 0, 0, 0.25], ["Pt", "8j", 0.1106, 0.6349, 0], ["Si", "4b", 0.5, 0, 0.25], ["Si", "8g", 0, 0.2315, 0.25], ["Si", "8j", 0.1451, 0.1144, 0]], "relaxed_in": "r²SCAN", "starting_structure": "a calculated one from the Alexandria database"}, "ground_state": {"method": "r²SCAN", "program": "our DFT code", "energy_above_hull_meV_per_atom": 0, "magnetic_order": "none"}, "notes_on_the_results": {"notes": ["Within 1.5 eV of the Fermi level the density of states, per eV and atom and averaged over about 0.1 eV, is highest (0.56) at the upper end of that range. Within 1.5 eV of the Fermi level it is lowest (0.20) at +0.75 eV."]}, "run_times": {"this_property": ["Our DFT code, r²SCAN single point with density of states (20 atoms, 7×7×7 k-mesh, 12×12×12 k-mesh for the density of states): 81 s on 16 vCPUs (AMD EPYC)."]}}